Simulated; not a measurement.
{"formula": "SrRuIrO6", "space_group": "P312", "property": "relaxed structure and formation energy", "method": {"name": "r²SCAN", "program": "Our DFT code, and our DFT code for spin–orbit coupling, in r²SCAN's locally collinear form", "known_error": "On oxides and halides in our tests, it missed measured formation enthalpies by 0.07 eV per atom and volumes by 1% on average. Its competing phases and elements may have used any of our builds. Put on one zero, their energies agreed within 0.13 meV per atom in nine of ten, but about one magnetic run in fifty ended in another state."}, "notes": ["A learned potential took the relaxation's first steps, and DFT finished it. No distortion of lower symmetry was looked for, except any that an order of spins or orbitals brings, so the crystal may be unstable against one.", "The values with spin–orbit coupling rest on a further run, with no atom moved and the spins started along c. All the others leave it out. In our tests on six compounds, our DFT code and VASP differed by 0.01 eV per atom on average in the coupling's effect on the formation energy.", "The hull is built from a list of measured and predicted phases of these elements, in the same method. Most of those were relaxed by a learned potential and then loosely by DFT, which in a few left the potential's cell as it was.", "In our tests the cohesive energies of 22 transition metals missed by 0.4 eV per atom on average, and a compound carries its elements' errors in proportion.", "The formation energy is relative to fcc Sr (ferromagnetic in r²SCAN, unlike the real metal; the moments lower that metal by about 8 meV per Sr atom), hcp Ru, fcc Ir and O₂ molecules.", "Our list of phases has no other structure of this formula, so none was compared.", "Its gap is called direct or indirect in the zone of the magnetic cell, which is twice as large as the crystal's primitive cell and folds its bands.", "Its two gaps alone don't show whether spin–orbit coupling has inverted the bands.", "With spin–orbit coupling a gap in r²SCAN is usually too narrow, unless the bands are inverted, so it needn't be nearer the real one than the gap without.", "The magnetic orders were compared without spin–orbit coupling, which is strong on Ru and Ir, and can change which is lowest.", "r²SCAN can choose the wrong magnetic order, or give one to a crystal that really has none."], "caution": "Some of these results are doubtful; see the notes after them.", "structure": {"cell": {"a": 5.259, "c": 5.211}, "sites": [["Sr", "1a", 0, 0, 0], ["Ru", "1d", "1/3", "2/3", 0.5], ["Ir", "1f", "2/3", "1/3", 0.5], ["O", "6l", 0.0018, 0.3832, 0.7017]], "relaxed_in": "r²SCAN", "before_relaxation": {"source": "a calculated one from the Alexandria database", "space_group": "P312", "cell": {"a": 5.338, "c": 5.223}, "sites": [["Sr", "1a", 0, 0, 0], ["Ru", "1d", "1/3", "2/3", 0.5], ["Ir", "1f", "2/3", "1/3", 0.5], ["O", "6l", 0.0013, 0.3841, 0.7021]]}}, "values": {"formation_energy_eV_per_atom": -1.526, "energy_above_hull_meV_per_atom": 14, "cohesive_energy_eV_per_atom": 5.11, "band_gap_eV": 0.47, "gap_is_direct": false, "least_direct_gap_eV": 0.52, "density_g_per_cm3": 6.35, "volume_Å3_per_atom": 13.86, "magnetic_order": "antiferromagnetic", "kind_of_order_is_decided_in_this_method": true, "net_moment_μB_per_formula_unit": 0.0, "formation_energy_with_spin_orbit_eV_per_atom": -1.537, "band_gap_with_spin_orbit_eV": 0.14, "dimensions_of_bonding": 3, "is_polar": false, "nearest_neighbours_Å": {"Ru–O": 1.94, "Ir–O": 1.95, "Sr–O": 2.54}, "neighbours": {"Sr": "6 O at 2.54 Å [SrO₆ octahedron, angles 86 to 94°]", "Ru": "6 O at 1.94 Å [RuO₆ octahedron, angles 78 to 97°]", "Ir": "6 O at 1.95 Å [IrO₆ octahedron, angles 77 to 97°]", "O": "1 Ru at 1.94 Å, 1 Ir at 1.95 Å (Ru–O–Ir 102°) and 1 Sr at 2.54 Å"}, "shortest_distances_of_other_pairs_Å": {"Ru–Ir": 3.04}, "lowest_mixture_of_other_formulas": [{"formula": "SrRu2O6", "space_group": "P-31m", "share_of_atoms": 0.5, "formation_energy_eV_per_atom": -1.666, "structure_is_from": "the Materials Project"}, {"formula": "Sr4Ir6O19", "space_group": "I23", "share_of_atoms": 0.403, "formation_energy_eV_per_atom": -1.56, "structure_is_from": "Alexandria"}, {"formula": "IrO2", "space_group": "P4_2/mnm", "share_of_atoms": 0.083, "formation_energy_eV_per_atom": -0.949, "structure_is_from": "the Materials Project"}, {"formula": "O2", "space_group": "C2/m", "share_of_atoms": 0.014, "formation_energy_eV_per_atom": -0.028, "structure_is_from": "the Materials Project"}], "energy_above_that_mixture_meV_per_atom": 14}, "notes_on_the_results": {"notes": ["Through its 6 O, Sr shares corners with 6 Ru and 6 Ir. Through its 6 O, Ru shares edges with 3 Ir, and corners with 6 Sr. Through its 6 O, Ir shares edges with 3 Ru, and corners with 6 Sr.", "Without a U, the gap in r²SCAN of a compound with moments on an open d shell can be several times too narrow.", "The two runs' gaps are 0.14 eV with the coupling and 0.49 eV without it. The gap with the coupling is given as it stands, so its difference from the ground state's own gap includes the change of PAW data.", "With spin–orbit coupling, Ir's spin density can point many ways within each atom, and r²SCAN has no unique form for that. The run with it takes the locally collinear form, which follows the spin's direction at each point. The gap and Ir's spin can depend strongly on that choice, and on the code. The projected form, which is our DFT code's default and takes only the spin along one axis, tends to give narrower gaps, and the multicollinear form wider ones. None is known to be the most accurate. We haven't tested this form's energies or densities of states against another code."]}, "run_times": {"relaxation_and_ground_state": ["The learned potential PET-MAD, first guess at the structure, which DFT may not use (9 atoms): 14 s on 4 vCPUs (AMD EPYC).", "Our DFT code, r²SCAN single point, 2 runs (spin-polarised): 18 s (9 atoms, 96 k-points) and 22 s (18 atoms, 75 k-points, light settings) on 4 vCPUs (AMD EPYC).", "Our DFT code, r²SCAN single point (18 atoms, 90 k-points, spin-polarised, light settings): 20 s on 16 vCPUs (AMD EPYC).", "Our DFT code, r²SCAN relaxation, 3 runs (spin-polarised): from 11 s (9 atoms, 150 k-points, 7 steps) to 44 s (18 atoms, 90 k-points, 12 steps) on 16 vCPUs (AMD EPYC), summing to 79 s.", "Our DFT code, r²SCAN single point, 10 runs: from 8 s (9 atoms, 5×5×5 k-mesh, light settings) to 31 s (9 atoms, 384 k-points, spin-polarised) on 4 vCPUs (AMD EPYC), summing to 2.9 min.", "Our DFT code, r²SCAN single point, 5 runs (18 atoms, spin-polarised): from 10 s (90 k-points, light settings) to 44 s (360 k-points) on 16 vCPUs (AMD EPYC), summing to 98 s.", "Our DFT code, r²SCAN single point with band energies, 2 runs (18 atoms, 196 k-points, spin-polarised): 15 s (bands at 18 k-points) and 31 s (bands at 70 k-points) on 16 vCPUs (AMD EPYC).", "Our DFT code, r²SCAN single point with band energies (18 atoms, 75 k-points, bands at 10 k-points, spin-polarised): 75 s on 4 vCPUs (Intel Xeon).", "Our DFT code, r²SCAN+SOC single point with band energies (18 atoms, 75 k-points, bands at 10 k-points, with a search for the band edges over many further k-points): 99 s on 4 vCPUs (Intel Xeon).", "Together these used 92 vCPU-minutes."]}}